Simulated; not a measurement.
{"formula": "Ba3WO5Cl2", "space_group": "Cmcm", "property": "band gap", "method": {"name": "HSE06, without phonons or spin–orbit coupling, but for the values that name the coupling", "program": "dft"}, "notes": ["HSE06's band edges were sought on its k-mesh, at points where the ground state's bands lie at or near their edges, and where its own levels pointed to a narrower gap. So a place that symmetry doesn't fix is usually taken from those bands, and is only rough.", "The change that spin–orbit coupling makes to the gap is from HSE06 made self-consistent with it.", "Coordinates of k are in the reciprocal axes of the conventional cell."], "structure": {"cell": {"a": 5.816, "b": 13.822, "c": 11.526}, "sites": [["Ba", "4c", 0, 0.0933, 0.25], ["Ba", "8f", 0, 0.3478, 0.0428], ["W", "4c", 0, 0.7563, 0.25], ["O", "4c", 0, 0.8825, 0.25], ["O", "16h", 0.2229, 0.2792, 0.637], ["Cl", "4a", 0, 0, 0], ["Cl", "4c", 0, 0.5065, 0.25]], "relaxed_in": "r²SCAN", "starting_structure": "a calculated one from the Materials Project"}, "values": {"band_gap_eV": 5.14, "gap_type": "direct", "valence_top_at": "near k = (0, 0.35, 0)", "conduction_bottom_at": "near k = (0, 0.35, 0)", "least_direct_gap_eV": 5.14, "band_gap_with_spin_orbit_eV": 5.12, "least_direct_gap_with_spin_orbit_eV": 5.12}, "ground_state": {"method": "r²SCAN", "program": "dft", "energy_above_hull_meV_per_atom": 0, "band_gap_eV": 4.06, "band_gap_with_spin_orbit_eV": 4.04, "magnetic_order": "none"}, "notes_on_the_results": {"notes": ["The valence bands are as high at Γ, to within 0.01 eV."], "on_the_method": {"known_error": "In our tests on 35 oxides of early transition metals to which it gave over 4 eV, HSE06's gap was always wider than the measured one, mostly an edge of absorption, by 1.0 eV on average."}}, "run_times": {"this_property": ["HSE06 single point with band energies, 2 runs (22 atoms): 19 s (12 k-points, bands at 2 k-points) and 32 s (24 k-points, bands at 4 k-points) on 16 vCPUs (AMD EPYC).", "HSE06+SOC single point with band energies (22 atoms, 12 k-points, bands at 2 k-points): 89 s on 32 vCPUs (AMD EPYC).", "Together these used 61 vCPU-minutes."]}}